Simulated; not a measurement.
{"formula": "Y2Rh3Pt", "space_group": "R-3m", "property": "surface energy and work function", "of": {"face": "(0 1 -1 2)", "terminations": ["half a plane of Y, with RhPt at 0.94 Å beneath it as cut", "half a plane of Y, with 2 Rh at 0.95 Å beneath it as cut"]}, "method": {"name": "r²SCAN on a slab", "program": "dft", "known_error": "In our r²SCAN tests, work functions were 0.2 eV too low on average and up to 0.7 (37 faces of 16 crystals), and five elements' mean surface energies within 21% of measurement; compounds' are untested."}, "notes": ["The surface stress is rough: in our test on one face of a metal, it went from 0.8 to 1.9 N/m with the mesh and the thickness.", "The cut leaves half of one plane on each side, and a face that ends in a whole plane can have very different values.", "The slab's two sides differ, so its energy and stress are their means, and any pair of numbers is in the order of the terminations.", "The slab is bare and stoichiometric. A learned potential (PET-OMat) chose its cut and starting positions, from which r²SCAN relaxed it, with its middle held. A reconstruction may have been missed, and no other thickness was tried.", "The values leave out spin–orbit coupling."], "values": {"mean_surface_energy_J_per_m2": 1.87, "work_function_eV": [3.75, 3.53], "mean_tensile_surface_stress_averaged_over_directions_N_per_m": 2.0, "outer_atoms_move_out_from_slab_middle_A": [{"Y": -0.31}, {"Y": -0.16}]}, "structure": {"cell": {"a": 5.322, "c": 13.072}, "sites": [["Y", "6c", 0, 0, 0.3758], ["Rh", "9d", 0.5, 0, 0.5], ["Pt", "3a", 0, 0, 0]], "relaxed_in": "r²SCAN", "starting_structure": "a calculated one from the Alexandria database", "slab": {"atoms": 48, "thickness_A": 15.1, "surface_cell": {"a": 5.32, "b": 10.66, "gamma": 90.0}}}, "ground_state": {"method": "r²SCAN", "program": "dft", "energy_above_hull_meV_per_atom": 0, "magnetic_order": "none"}, "notes_on_the_results": {"notes": ["The cut breaks 26.4 Y–Rh (3.12 to 3.14 Å), 8.8 Y–Pt (3.12 Å), 7.0 Rh–Pt (2.67 Å), 7.0 Rh–Rh (2.66 Å) and 7.0 Y–Y (3.25 to 3.27 Å) bonds per nm², for the two new faces together.", "Another cut of this face gives 1.94 J/m², as the mean of its two sides.", "Another cut of this face gives 1.89 J/m²."]}, "run_times": {"this_property": ["The learned potential PET-OMat, first guess at the structure, which DFT may not use (6 atoms): 9 s on 4 vCPUs (AMD EPYC).", "The learned potential PET-OMat, screening and relaxations of candidate slabs, 4 runs (at most 112 atoms): from 34 s (1 face) to 2.4 min (12 faces) on 16 vCPUs, summing to 4.3 min.", "r²SCAN relaxation in a fixed cell, 8 runs (cell with vacuum): from 21 s (24 atoms, 49 k-points, 4 steps) to 3.3 min (48 atoms, 28 k-points, 5 steps) on 16 vCPUs (Intel Xeon), summing to 13 min.", "r²SCAN single point, 11 runs: from 43 s (12 atoms, 990 k-points) to 3.2 min (24 atoms, 121 k-points, cell with vacuum) on 16 vCPUs (Intel Xeon), summing to 18 min.", "r²SCAN single point, 3 runs (6 atoms): from 37 s (1,815 k-points) to 78 s (2,178 k-points) on 4 vCPUs (Intel Xeon), summing to 3.0 min.", "Together these used 9.6 vCPU-hours.", "These runs were for 8 cuts of its faces together."]}}